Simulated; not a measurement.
{"formula": "LaInO3", "space_group": "Pnma", "property": "point defect", "of": {"defect": "Co on In's site"}, "method": {"name": "r²SCAN supercell at one k-point, searched from several starting structures in PBEsol, relaxed in VASP, given its energies by single points in our DFT code, corrected for its size, and set against HSE06's band edges", "program": "VASP 6.6.1 for the supercells' structures, with our DFT code for their energies, our DFT code for the band edges and the permittivity, and pydefect 0.10.1 for the correction", "known_error": "Twenty-nine levels of Ti to Cu, nearly all in tetrahedral semiconductors, were 0.2 eV from measured ones on average, but both in gaps of over 3.5 eV were 0.8 too high; formation energies were 0.5 eV off for Schottky and Frenkel pairs, nearly all in halides, and a like calculation of neutral oxygen vacancies was 0.8 eV off. All those tests but the oxygen vacancies' had VASP's energies for the supercells, and not our DFT code's. The cells weren't relaxed again in our DFT code, which would usually change the energies only slightly. A capture's relaxation and emission peak are more sensitive to that."}, "notes": ["Charges from +4 to −2 were calculated, in a supercell of 80 atoms whose images lie 11.5 Å apart. There, at one mean-value k-point, away from Γ, VASP relaxed 32 defect structures with PBEsol, and then, with r²SCAN, the best at each charge that the defect held. A relaxation stops, often at its first step in the second functional, once it is predicted to gain under 4 meV more in the first or 8 meV in the second, and that gain is counted. One that runs out of steps may have up to 50 meV left. The size correction (after Kumagai and Oba) uses a static permittivity of 22 to 28 by axis.", "The remaining notes are on the crystal's structure and ground state.", "The gap in r²SCAN is typically 20 to 30% too narrow, by our tests."], "caution": "Some of these results are doubtful; see the notes after them.", "structure": {"cell": {"a": 5.95, "b": 8.251, "c": 5.735}, "sites": [["La", "4c", 0.0533, 0.25, 0.4845], ["In", "4a", 0, 0, 0], ["O", "4c", 0.4552, 0.25, 0.6129], ["O", "8d", 0.1983, 0.5597, 0.696]], "relaxed_in": "r²SCAN", "starting_structure": "a measured one from the Crystallography Open Database"}, "values": {"host_band_gap_eV": 4.3, "stable_charges": [3, 2, 1, 0, -1], "transition_levels": [{"charges": "+3/+2", "above_valence_band_eV": 0.28, "below_conduction_band_eV": 4.03}, {"charges": "+2/+1", "above_valence_band_eV": 0.82, "below_conduction_band_eV": 3.49}, {"charges": "+1/0", "above_valence_band_eV": 1.57, "below_conduction_band_eV": 2.74}, {"charges": "0/-1", "above_valence_band_eV": 2.27, "below_conduction_band_eV": 2.04}], "formation_energy_with_fermi_level_at_valence_band_top_eV": {"+3": -1.88, "+2": -1.6, "+1": -0.78, "0": 0.79, "-1": 3.06, "-2": 7.48}, "formation_energy_with_fermi_level_in_mid_gap_eV": 0.79, "growth_for_these_energies": {"favours_the_defect": "most", "chemical_potentials_from_elements_at_0_K_eV": {"Co": -1.73, "In": -2.98}, "in_equilibrium_with": ["solid LaCoO₃ from the Materials Project"]}, "unpaired_electrons": {"+3": 3, "+2": 2, "+1": 1, "0": 0, "-1": 3}, "capture_of_a_carrier": {"charge_before": 1, "captures": "electron", "zero_phonon_line_eV": 2.74, "relaxation_energy_eV": null, "mean_phonon_energy_meV": null, "huang_rhys_factor": null, "classical_barrier_to_nonradiative_capture_eV": null, "emission_peak_if_radiative_eV": null, "emission_width_at_300_K_eV": null}}, "ground_state": {"method": "r²SCAN", "program": "our DFT code", "energy_above_hull_meV_per_atom": 0, "magnetic_order": "none"}, "notes_on_the_results": {"notes": ["Aligned by the mean electrostatic potential, HSE06's valence-band top lies 0.64 eV below r²SCAN's, and its conduction-band bottom 0.16 eV above r²SCAN's, whose gap is 3.51 eV with the supercell's settings. Unless it is said below, a deep level stays put while those edges move, so its depth changes by that edge's shift.", "The formation energies and levels are from single points in our DFT code with r²SCAN, at the same k-point, on the structures that VASP relaxed: the perfect cell's and the defect's at charges of +3, +2, +1, 0, −1 and −2. The elements' energies are our DFT code's too, as the chemical potentials are. The structures, the spins, the orbitals that decide which states count and the relaxation that follows a capture are VASP's. So are r²SCAN's own gap and band edges above, and the energy by which the perfect crystal traps a carrier, which therefore compares only roughly with the energies here. Any other structure's energy is VASP's, plus the two codes' difference at the nearest of those charges.", "At a charge of 0, it has 6 O at 1.98 to 2.01 Å, where In had 6 O at 2.17 Å. At a charge of −1, with three unpaired electrons and 90% of the atoms' spin on one Co, it has 6 O at 2.14 Å, where In had 6 O at 2.17 Å. At a charge of +1, with one unpaired electron and 91% of the atoms' spin on one Co, it has 6 O at 1.92 to 1.97 Å, where In had 6 O at 2.17 Å. At a charge of +2, with two unpaired electrons and 80% of the atoms' spin on one Co, it has 6 O at 1.90 to 1.93 Å, where In had 6 O at 2.17 Å. At a charge of +3, with three unpaired electrons and 64% of the atoms' spin on one Co, it has 6 O at 1.84 to 1.95 Å, where In had 6 O at 2.17 Å.", "At a charge of +1 the defect can capture an electron from the conduction-band bottom, which frees 2.74 eV. The energy that the atoms then give to phonons is too sensitive to the small forces that were left on the initial structure, so it isn't given, and nor is what follows from it. Any error in HSE06's gap passes into these energies. Transitions within Co's own d or f shells weren't calculated.", "Where Co has a partly filled d or f shell, its levels are less sure, since r²SCAN misplaces such a shell. That near the valence-band top, and at so high a charge, (+3/+2) may not lie in the gap at all, given the error of the correction for the cell's size.", "O₂ is taken as no richer than at 1000 K and 1 bar, and all else is at 0 K. With the Fermi level less than 0.80 eV above the valence-band top, or less than 1.25 eV below the conduction-band bottom, its energy is below zero, so it would form until it had pushed the Fermi level back.", "The level (+3/+2) lies inside r²SCAN's own valence band, and would leave the gap if it moved with that edge to HSE06's. By this method, the last hole at a charge of +3 is bound hardly more deeply, if at all, than one that traps itself in the perfect crystal, which gains 0.24 eV with its self-interaction avoided. So it may belong or pass to the host, and that charge may not be stable. An electron that might trap itself beside it wasn't sought. Only the nearest neighbours are listed, so longer bonds may be left out. HSE06 often makes so wide a gap too narrow, by a few tenths of an eV or, in the widest, by over 2 eV, so levels may lie further from one edge or both than is given, and one just inside the true gap may be missed. The edges' error also passes into the formation energies of charged states, and of those with a shallow or localised carrier.", "The remaining notes are on the crystal's structure and ground state.", "Only estimates put some other structures of this formula higher, so one may still be lower. They rest partly on a stored DFT result in our DFT code's r²SCAN, and partly on structures that a learned potential relaxed, and DFT didn't."]}, "run_times": {"this_property": ["Our DFT code, r²SCAN single point, 8 runs: from 11 s (20 atoms, 36 k-points) to 4.2 min (80 atoms, 1 k-point, spin-polarised, charged cell) on 4 vCPUs (Intel Xeon), summing to 14 min.", "Our DFT code, HSE06 single point with band energies (20 atoms, 24 k-points, bands at 2 k-points): 52 s on 16 vCPUs (AMD EPYC).", "Our DFT code, r²SCAN single point with band energies (20 atoms, 64 k-points, bands at 4 k-points): 9 s on 4 vCPUs (AMD EPYC 9R45).", "Our DFT code, r²SCAN DFPT Γ-point phonons, permittivity and Born charges with their ground state (20 atoms, 36 k-points, further k-points of its own for the field's response): 1.9 min on 4 vCPUs (AMD EPYC 9R45).", "pydefect, finite-size charge corrections, 39 runs: 2 to 3 s each on 4 vCPUs, summing to 85 s.", "Its runs, timed or not, include those on the perfect crystal, and any on an element, but not those behind its hull of competing phases."]}}